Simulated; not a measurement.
{"material": "amorphous Ti₀.₉Nb₀.₁O₂.₀₅ on GaN", "family": "amorphous insulators on GaN and silicon carbide", "design": {"channel": "GaN", "host": "Ti", "guest": "Nb", "share": 0.1, "nitrogen": 0}, "what": "one periodic stack of amorphous Ti₀.₉Nb₀.₁O₂.₀₅ and GaN(0001), with two interfaces", "formula": "Ga120Nb4Ti32H18N120O83", "method": "Quenched from the melt with the learned potential PET-MAD, and partly relaxed in r²SCAN with the channel's inner planes held. The barriers use this stack's line-up, HSE06 edges for the channel, and dielectric-dependent PBE0 edges for the vibrating glass. The channel is two mirrored halves, whose backs are capped with hydrogen and face each other across a gap.", "check_against_measurements": {"summary": "Barriers for holes were compared with 18 photoemission values from three groups, mostly of simple oxides on GaN. A change of insulator within one group's values was 0.63 eV off, against 1.03 eV for predicting no change, but among the metal oxides alone it was hardly better than predicting no change. Barriers for electrons failed the same check (1.6 eV off, no better than no change), and oxynitrides, the interface's own dipole and the other properties are unchecked.", "properties": {"barrier for holes": {"bar": "missed, with an error in a change of 0.63 eV, where 0.5 was allowed and predicting no change gives 1.03", "least_change_taken_as_resolved": "0.65 eV"}}, "failed": {"barrier for electrons": "an error in a change of 1.63 eV, against a bar of 0.50 and 1.60 for predicting no change"}}, "known_limit": "Against 12 measured cases on GaN and SiC, ten of this method's conduction edges were within about 0.8 eV, as often high as low. MgO's was about 3 eV too low, and that of an oxide of Al and Ti 1.5 eV too high. So a change in the barrier for electrons between insulators was no better than predicting none.", "caveats": ["By our own rule, a cell is partly crystallised if its cations' strongest Bragg peak is over half a perfect crystal's. Glassy ones have 0.15 to 0.4 of it, and some lie between.", "The hybrid's gaps of these glasses can miss those of real films by about 2 eV either way. Silica's is 9.9 eV against a measured 8.9 (Afanas'ev and Stesmans, 2000), and MgO's barriers on GaN are 2.3 eV for holes and 0.1 for electrons, against a measured 1.2 and 2.8 (Supardan and colleagues, 2019)."], "against_photoemission": "This very pair wasn't compared. In the check's TiO₂ on GaN, the insulator's conduction edge over the channel's valence edge is 0.53 eV above one group's measured value, and the barrier for holes is 0.34 eV above one group's measured value. This design may miss by another amount.", "quench_ps": 14.1, "partly_crystallised": false, "strongest_bragg_peak_of_the_cations": 0.292, "barriers_ev": {"electrons": 0.842, "holes": 0.656}, "r2scan_gap_at_one_k_point_ev": 2.073, "largest_force_left_ev_angstrom": 0.104, "structure_from_learned_potential": {"lattice_angstrom": [[9.567, 5.524, 0.0], [-9.567, 5.524, 0.0], [0.0, 0.0, 46.306]], "sites_fractional": [["Ga", 0.9995, 0.503, 0.607], ["Ga", 0.165, 0.8355, 0.6054], ["Ga", 0.998, 0.0025, 0.6055], ["Ga", 0.1662, 0.3354, 0.606], ["Ga", 0.3333, 0.6694, 0.6052], ["Ga", 0.3332, 0.1686, 0.6052], ["Ga", 0.5026, 0.5056, 0.608], ["Ga", 0.667, 0.8369, 0.6052], ["Ga", 0.4975, 0.0038, 0.604], ["Ga", 0.6688, 0.3392, 0.6082], ["Ga", 0.8336, 0.6687, 0.6058], ["Ga", 0.8327, 0.1678, 0.6057], ["N", 0.1656, 0.6684, 0.5924], ["N", 0.3308, 0.0012, 0.5909], ["N", 0.1659, 0.1679, 0.5923], ["N", 0.3349, 0.5022, 0.5927], ["N", 0.5011, 0.8375, 0.5913], ["N", 0.5013, 0.3379, 0.5934], ["N", 0.6684, 0.6704, 0.5923], ["N", 0.8327, 0.0016, 0.5912], ["N", 0.6662, 0.1718, 0.5928], ["N", 0.8336, 0.5031, 0.592], ["N", 0.9982, 0.8353, 0.5917], ["N", 0.9995, 0.3366, 0.5926], ["Ga", 0.1662, 0.6667, 0.5501], ["Ga", 0.3327, 0.9999, 0.5493], ["Ga", 0.1664, 0.1666, 0.55], ["Ga", 0.3341, 0.5002, 0.5504], ["Ga", 0.5004, 0.8338, 0.5496], ["Ga", 0.501, 0.3346, 0.5507], ["Ga", 0.667, 0.667, 0.5501], ["Ga", 0.8332, 0.9999, 0.5496], ["Ga", 0.667, 0.1681, 0.5503], ["Ga", 0.8334, 0.5003, 0.5502], ["Ga", 0.9995, 0.8333, 0.5498], ["Ga", 1.0, 0.3341, 0.5503], ["N", 0.0, 0.5, 0.536], ["N", 0.1667, 0.8333, 0.536], ["N", 0.0, 0.0, 0.536], ["N", 0.1667, 0.3333, 0.536], ["N", 0.3333, 0.6667, 0.536], ["N", 0.3333, 0.1667, 0.536], ["N", 0.5, 0.5, 0.536], ["N", 0.6667, 0.8333, 0.536], ["N", 0.5, 0.0, 0.536], ["N", 0.6667, 0.3333, 0.536], ["N", 0.8333, 0.6667, 0.536], ["N", 0.8333, 0.1667, 0.536], ["Ga", 0.0, 0.5, 0.4937], ["Ga", 0.1667, 0.8333, 0.4937], ["Ga", 0.0, 0.0, 0.4937], ["Ga", 0.1667, 0.3333, 0.4937], ["Ga", 0.3333, 0.6667, 0.4937], ["Ga", 0.3333, 0.1667, 0.4937], ["Ga", 0.5, 0.5, 0.4937], ["Ga", 0.6667, 0.8333, 0.4937], ["Ga", 0.5, 0.0, 0.4937], ["Ga", 0.6667, 0.3333, 0.4937], ["Ga", 0.8333, 0.6667, 0.4937], ["Ga", 0.8333, 0.1667, 0.4937], ["N", 0.1667, 0.6667, 0.4799], ["N", 0.3333, 1.0, 0.4799], ["N", 0.1667, 0.1667, 0.4799], ["N", 0.3333, 0.5, 0.4799], ["N", 0.5, 0.8333, 0.4799], ["N", 0.5, 0.3333, 0.4799], ["N", 0.6667, 0.6667, 0.4799], ["N", 0.8333, 1.0, 0.4799], ["N", 0.6667, 0.1667, 0.4799], ["N", 0.8333, 0.5, 0.4799], ["N", 0.0, 0.8333, 0.4799], ["N", 1.0, 0.3333, 0.4799], ["Ga", 0.1667, 0.6667, 0.4377], ["Ga", 0.3333, 1.0, 0.4377], ["Ga", 0.1667, 0.1667, 0.4377], ["Ga", 0.3333, 0.5, 0.4377], ["Ga", 0.5, 0.8333, 0.4377], ["Ga", 0.5, 0.3333, 0.4377], ["Ga", 0.6667, 0.6667, 0.4377], ["Ga", 0.8333, 1.0, 0.4377], ["Ga", 0.6667, 0.1667, 0.4377], ["Ga", 0.8333, 0.5, 0.4377], ["Ga", 0.0, 0.8333, 0.4377], ["Ga", 1.0, 0.3333, 0.4377], ["N", 0.0, 0.5, 0.4238], ["N", 0.1667, 0.8333, 0.4238], ["N", 0.0, 0.0, 0.4238], ["N", 0.1667, 0.3333, 0.4238], ["N", 0.3333, 0.6667, 0.4238], ["N", 0.3333, 0.1667, 0.4238], ["N", 0.5, 0.5, 0.4238], ["N", 0.6667, 0.8333, 0.4238], ["N", 0.5, 0.0, 0.4238], ["N", 0.6667, 0.3333, 0.4238], ["N", 0.8333, 0.6667, 0.4238], ["N", 0.8333, 0.1667, 0.4238], ["Ga", 0.0, 0.5, 0.3816], ["Ga", 0.1667, 0.8333, 0.3816], ["Ga", 0.0, 0.0, 0.3816], ["Ga", 0.1667, 0.3333, 0.3816], ["Ga", 0.3333, 0.6667, 0.3816], ["Ga", 0.3333, 0.1667, 0.3816], ["Ga", 0.5, 0.5, 0.3816], ["Ga", 0.6667, 0.8333, 0.3816], ["Ga", 0.5, 0.0, 0.3816], ["Ga", 0.6667, 0.3333, 0.3816], ["Ga", 0.8333, 0.6667, 0.3816], ["Ga", 0.8333, 0.1667, 0.3816], ["N", 0.1667, 0.6667, 0.3677], ["N", 0.3333, 1.0, 0.3677], ["N", 0.1667, 0.1667, 0.3677], ["N", 0.3333, 0.5, 0.3677], ["N", 0.5, 0.8333, 0.3677], ["N", 0.5, 0.3333, 0.3677], ["N", 0.6667, 0.6667, 0.3677], ["N", 0.8333, 1.0, 0.3677], ["N", 0.6667, 0.1667, 0.3677], ["N", 0.8333, 0.5, 0.3677], ["N", 0.0, 0.8333, 0.3677], ["N", 1.0, 0.3333, 0.3677], ["H", 0.3333, 1.0, 0.3457], ["H", 0.1667, 0.1667, 0.3457], ["H", 0.3333, 0.5, 0.3457], ["H", 0.5, 0.8333, 0.3457], ["H", 0.6667, 0.6667, 0.3457], ["H", 0.6667, 0.1667, 0.3457], ["H", 0.8333, 0.5, 0.3457], ["H", 0.0, 0.8333, 0.3457], ["H", 1.0, 0.3333, 0.3457], ["Ga", 0.9964, 0.5035, 0.0004], ["Ga", 0.1606, 0.8305, 0.0015], ["Ga", 0.9979, 0.9991, 0.0003], ["Ga", 0.1644, 0.3342, 0.0065], ["Ga", 0.3259, 0.6707, 0.9987], ["Ga", 0.3341, 0.1645, 0.9992], ["Ga", 0.4968, 0.4964, 0.9994], ["Ga", 0.6685, 0.8366, 0.9987], ["Ga", 0.4985, 0.9971, 0.9983], ["Ga", 0.6629, 0.3311, 0.0015], ["Ga", 0.8294, 0.6667, 0.0025], ["Ga", 0.8338, 0.1664, 0.0013], ["N", 0.1614, 0.6661, 0.0152], ["N", 0.3318, 0.9975, 0.0135], ["N", 0.1671, 0.1673, 0.0134], ["N", 0.3312, 0.5042, 0.0127], ["N", 0.498, 0.8303, 0.0127], ["N", 0.4955, 0.33, 0.0147], ["N", 0.6593, 0.6658, 0.0134], ["N", 0.8342, 0.0001, 0.0151], ["N", 0.6651, 0.1639, 0.0134], ["N", 0.8292, 0.4976, 0.0151], ["N", 0.9962, 0.8346, 0.0151], ["N", 0.9993, 0.3379, 0.0144], ["Ga", 0.1662, 0.6666, 0.0566], ["Ga", 0.3338, 0.9996, 0.0557], ["Ga", 0.167, 0.1651, 0.0566], ["Ga", 0.3351, 0.5028, 0.0562], ["Ga", 0.5002, 0.8332, 0.0552], ["Ga", 0.4994, 0.3328, 0.0563], ["Ga", 0.6654, 0.6671, 0.0558], ["Ga", 0.8333, 0.9993, 0.0564], ["Ga", 0.6659, 0.1658, 0.0558], ["Ga", 0.833, 0.4996, 0.0566], ["Ga", 0.9997, 0.8335, 0.0567], ["Ga", 0.9986, 0.3342, 0.057], ["N", 0.0, 0.5, 0.0699], ["N", 0.1667, 0.8333, 0.0699], ["N", 0.0, 0.0, 0.0699], ["N", 0.1667, 0.3333, 0.0699], ["N", 0.3333, 0.6667, 0.0699], ["N", 0.3333, 0.1667, 0.0699], ["N", 0.5, 0.5, 0.0699], ["N", 0.6667, 0.8333, 0.0699], ["N", 0.5, 0.0, 0.0699], ["N", 0.6667, 0.3333, 0.0699], ["N", 0.8333, 0.6667, 0.0699], ["N", 0.8333, 0.1667, 0.0699], ["Ga", 0.0, 0.5, 0.1122], ["Ga", 0.1667, 0.8333, 0.1122], ["Ga", 0.0, 0.0, 0.1122], ["Ga", 0.1667, 0.3333, 0.1122], ["Ga", 0.3333, 0.6667, 0.1122], ["Ga", 0.3333, 0.1667, 0.1122], ["Ga", 0.5, 0.5, 0.1122], ["Ga", 0.6667, 0.8333, 0.1122], ["Ga", 0.5, 0.0, 0.1122], ["Ga", 0.6667, 0.3333, 0.1122], ["Ga", 0.8333, 0.6667, 0.1122], ["Ga", 0.8333, 0.1667, 0.1122], ["N", 0.1667, 0.6667, 0.126], ["N", 0.3333, 1.0, 0.126], ["N", 0.1667, 0.1667, 0.126], ["N", 0.3333, 0.5, 0.126], ["N", 0.5, 0.8333, 0.126], ["N", 0.5, 0.3333, 0.126], ["N", 0.6667, 0.6667, 0.126], ["N", 0.8333, 1.0, 0.126], ["N", 0.6667, 0.1667, 0.126], ["N", 0.8333, 0.5, 0.126], ["N", 0.0, 0.8333, 0.126], ["N", 1.0, 0.3333, 0.126], ["Ga", 0.1667, 0.6667, 0.1683], ["Ga", 0.3333, 1.0, 0.1683], ["Ga", 0.1667, 0.1667, 0.1683], ["Ga", 0.3333, 0.5, 0.1683], ["Ga", 0.5, 0.8333, 0.1683], ["Ga", 0.5, 0.3333, 0.1683], ["Ga", 0.6667, 0.6667, 0.1683], ["Ga", 0.8333, 1.0, 0.1683], ["Ga", 0.6667, 0.1667, 0.1683], ["Ga", 0.8333, 0.5, 0.1683], ["Ga", 0.0, 0.8333, 0.1683], ["Ga", 1.0, 0.3333, 0.1683], ["N", 0.0, 0.5, 0.1821], ["N", 0.1667, 0.8333, 0.1821], ["N", 0.0, 0.0, 0.1821], ["N", 0.1667, 0.3333, 0.1821], ["N", 0.3333, 0.6667, 0.1821], ["N", 0.3333, 0.1667, 0.1821], ["N", 0.5, 0.5, 0.1821], ["N", 0.6667, 0.8333, 0.1821], ["N", 0.5, 0.0, 0.1821], ["N", 0.6667, 0.3333, 0.1821], ["N", 0.8333, 0.6667, 0.1821], ["N", 0.8333, 0.1667, 0.1821], ["Ga", 0.0, 0.5, 0.2243], ["Ga", 0.1667, 0.8333, 0.2243], ["Ga", 0.0, 0.0, 0.2243], ["Ga", 0.1667, 0.3333, 0.2243], ["Ga", 0.3333, 0.6667, 0.2243], ["Ga", 0.3333, 0.1667, 0.2243], ["Ga", 0.5, 0.5, 0.2243], ["Ga", 0.6667, 0.8333, 0.2243], ["Ga", 0.5, 0.0, 0.2243], ["Ga", 0.6667, 0.3333, 0.2243], ["Ga", 0.8333, 0.6667, 0.2243], ["Ga", 0.8333, 0.1667, 0.2243], ["N", 0.1667, 0.6667, 0.2382], ["N", 0.3333, 1.0, 0.2382], ["N", 0.1667, 0.1667, 0.2382], ["N", 0.3333, 0.5, 0.2382], ["N", 0.5, 0.8333, 0.2382], ["N", 0.5, 0.3333, 0.2382], ["N", 0.6667, 0.6667, 0.2382], ["N", 0.8333, 1.0, 0.2382], ["N", 0.6667, 0.1667, 0.2382], ["N", 0.8333, 0.5, 0.2382], ["N", 0.0, 0.8333, 0.2382], ["N", 1.0, 0.3333, 0.2382], ["H", 0.3333, 1.0, 0.2602], ["H", 0.1667, 0.1667, 0.2602], ["H", 0.3333, 0.5, 0.2602], ["H", 0.5, 0.8333, 0.2602], ["H", 0.6667, 0.6667, 0.2602], ["H", 0.6667, 0.1667, 0.2602], ["H", 0.8333, 0.5, 0.2602], ["H", 0.0, 0.8333, 0.2602], ["H", 1.0, 0.3333, 0.2602], ["Ti", 0.5553, 0.0428, 0.7153], ["O", 0.8582, 0.4367, 0.703], ["O", 0.6522, 0.9912, 0.6894], ["O", 0.9891, 0.5165, 0.6466], ["O", 0.4535, 0.7587, 0.912], ["O", 0.1658, 0.9623, 0.6903], ["Ti", 0.3394, 0.0245, 0.6667], ["Ti", 0.406, 0.367, 0.8759], ["Ti", 0.1874, 0.9002, 0.877], ["O", 0.7543, 0.6199, 0.7556], ["O", 0.2413, 0.049, 0.7416], ["O", 0.3598, 0.0189, 0.8605], ["O", 0.6524, 0.839, 0.646], ["O", 0.7295, 0.8406, 0.7496], ["O", 0.766, 0.031, 0.7981], ["O", 0.1764, 0.5814, 0.9082], ["Ti", 0.7991, 0.7489, 0.7267], ["O", 0.4436, 0.8033, 0.8553], ["O", 0.3746, 0.8559, 0.6932], ["O", 0.7034, 0.129, 0.8474], ["O", 0.504, 0.7645, 0.7954], ["O", 0.8268, 0.1365, 0.6442], ["O", 0.5383, 0.5426, 0.6467], ["O", 0.2726, 0.6813, 0.9613], ["O", 0.6045, 0.456, 0.8047], ["O", 0.0519, 0.1991, 0.7977], ["O", 0.4712, 0.5656, 0.8442], ["O", 0.0231, 0.3673, 0.7511], ["Ti", 0.1366, 0.6626, 0.9373], ["O", 0.1666, 0.3288, 0.645], ["O", 0.2178, 0.5502, 0.8508], ["Ti", 0.1453, 0.9664, 0.7763], ["O", 0.1267, 0.8243, 0.962], ["Ti", 0.1504, 0.3451, 0.7714], ["O", 0.2877, 0.4661, 0.7963], ["Ti", 0.5042, 0.3429, 0.9393], ["Ti", 0.7964, 0.5024, 0.8817], ["O", 0.3442, 0.1524, 0.6446], ["Ti", 0.8595, 0.3488, 0.7359], ["O", 0.3392, 0.6635, 0.7495], ["Ti", 0.1686, 0.9871, 0.9419], ["O", 0.6543, 0.3412, 0.9619], ["O", 0.9282, 0.6073, 0.9119], ["Nb", 0.1236, 0.8406, 0.7226], ["O", 0.2026, 0.8399, 0.7683], ["Nb", 0.1165, 0.1128, 0.829], ["O", 0.7395, 0.7462, 0.8141], ["O", 0.5912, 0.4235, 0.8639], ["O", 0.8866, 0.1752, 0.9638], ["Nb", 0.3059, 0.6593, 0.7113], ["O", 0.2644, 0.8673, 0.9162], ["O", 0.1466, 0.6847, 0.7191], ["Ti", 0.345, 0.2313, 0.7272], ["Nb", 0.4948, 0.9815, 0.8451], ["Ti", 0.6962, 0.8513, 0.7874], ["O", 0.8053, 0.6587, 0.858], ["Ti", 0.1558, 0.3047, 0.6823], ["O", 0.98, 0.1611, 0.6926], ["Ti", 0.8606, 0.0294, 0.9431], ["O", 0.4564, 0.4433, 0.9616], ["O", 0.258, 0.2448, 0.8523], ["O", 0.5005, 0.9839, 0.9593], ["O", 0.7658, 0.324, 0.8999], ["O", 0.4866, 0.7012, 0.6917], ["Ti", 0.3526, 0.6124, 0.8193], ["Ti", 0.8473, 0.5027, 0.6669], ["Ti", 0.8894, 0.1895, 0.8195], ["O", 0.8271, 0.0813, 0.9079], ["O", 0.02, 0.0124, 0.9595], ["Ti", 0.0633, 0.5664, 0.8323], ["O", 0.2971, 0.2745, 0.6933], ["O", 0.817, 0.8533, 0.6886], ["O", 0.5107, 0.3352, 0.7446], ["O", 0.9772, 0.3833, 0.8166], ["O", 0.0671, 0.9402, 0.8509], ["Ti", 0.9926, 0.8482, 0.665], ["O", 0.9851, 0.6739, 0.814], ["O", 0.4455, 0.9644, 0.8071], ["O", 0.398, 0.2635, 0.9063], ["O", 0.9117, 0.4882, 0.8579], ["O", 0.9833, 0.5218, 0.9607], ["O", 0.7138, 0.1742, 0.7315], ["O", 0.4721, 0.9405, 0.7483], ["O", 0.1527, 0.8612, 0.6447], ["Ti", 0.4487, 0.9093, 0.924], ["O", 0.2033, 0.4758, 0.6996], ["Ti", 0.3676, 0.8222, 0.7768], ["O", 0.3523, 0.6997, 0.6441], ["Ti", 0.3292, 0.6212, 0.8864], ["O", 0.2469, 0.1085, 0.8015], ["O", 0.3603, 0.4814, 0.8956], ["Ti", 0.6273, 0.6752, 0.673], ["O", 0.1323, 0.7392, 0.8626], ["O", 0.97, 0.9819, 0.6457], ["O", 0.7162, 0.8851, 0.9605], ["O", 0.5573, 0.0388, 0.896], ["O", 0.7014, 0.3735, 0.6473], ["Ti", 0.9256, 0.781, 0.8279], ["Ti", 0.6295, 0.5652, 0.8351], ["O", 0.6682, 0.6011, 0.7032], ["Ti", 0.8293, 0.0296, 0.6723], ["O", 0.8152, 0.652, 0.9637], ["Ti", 0.7406, 0.1617, 0.8881], ["O", 0.7896, 0.395, 0.7665], ["O", 0.4502, 0.1202, 0.6996], ["O", 0.8506, 0.6769, 0.6474], ["O", 0.2388, 0.2891, 0.7482], ["O", 0.9623, 0.1336, 0.8472], ["O", 0.1128, 0.9754, 0.9067], ["O", 0.992, 0.8559, 0.7465], ["O", 0.3289, 0.1449, 0.959], ["O", 0.4683, 0.9892, 0.6444], ["Ti", 0.6583, 0.446, 0.7678], ["O", 0.6575, 0.4787, 0.9188], ["Ti", 0.4886, 0.8431, 0.6629], ["Ti", 0.8109, 0.5179, 0.9429], ["O", 0.2363, 0.6788, 0.8054], ["O", 0.9908, 0.9325, 0.8006], ["O", 0.9525, 0.73, 0.6999]]}, "structure_after_r2scan": {"lattice_angstrom": [[9.567, 5.524, 0.0], [-9.567, 5.524, 0.0], [0.0, 0.0, 46.306]], "sites_fractional": [["Ga", 0.0006, 0.5019, 0.6067], ["Ga", 0.166, 0.8333, 0.6045], ["Ga", 0.9988, 0.9991, 0.6056], ["Ga", 0.1675, 0.3318, 0.6062], ["Ga", 0.3345, 0.6662, 0.6048], ["Ga", 0.3348, 0.1653, 0.605], ["Ga", 0.5026, 0.5018, 0.6067], ["Ga", 0.6689, 0.8337, 0.6049], ["Ga", 0.4986, 0.9996, 0.6045], ["Ga", 0.6707, 0.3378, 0.6084], ["Ga", 0.8342, 0.666, 0.6055], ["Ga", 0.8337, 0.1647, 0.6062], ["N", 0.1676, 0.6666, 0.5921], ["N", 0.3332, 0.9987, 0.5907], ["N", 0.167, 0.1645, 0.5923], ["N", 0.3346, 0.4985, 0.5924], ["N", 0.5028, 0.8347, 0.5913], ["N", 0.5026, 0.3344, 0.5932], ["N", 0.669, 0.6676, 0.5918], ["N", 0.8342, 0.9995, 0.5912], ["N", 0.6673, 0.169, 0.5934], ["N", 0.8346, 0.501, 0.5918], ["N", 0.9989, 0.833, 0.5914], ["N", 0.0008, 0.3342, 0.5931], ["Ga", 0.1664, 0.6664, 0.55], ["Ga", 0.3332, 0.9998, 0.5493], ["Ga", 0.1666, 0.1662, 0.5501], ["Ga", 0.3338, 0.4995, 0.5502], ["Ga", 0.5007, 0.8337, 0.5496], ["Ga", 0.5012, 0.3339, 0.5506], ["Ga", 0.6672, 0.6668, 0.5499], ["Ga", 0.8335, 0.9999, 0.5496], ["Ga", 0.667, 0.1678, 0.5506], ["Ga", 0.8334, 0.5, 0.5501], ["Ga", 0.9994, 0.8332, 0.5497], ["Ga", 0.0002, 0.3338, 0.5505], ["N", 0.0, 0.5, 0.536], ["N", 0.1667, 0.8333, 0.536], ["N", 0.0, 0.0, 0.536], ["N", 0.1667, 0.3333, 0.536], ["N", 0.3333, 0.6667, 0.536], ["N", 0.3333, 0.1667, 0.536], ["N", 0.5, 0.5, 0.536], ["N", 0.6667, 0.8333, 0.536], ["N", 0.5, 0.0, 0.536], ["N", 0.6667, 0.3333, 0.536], ["N", 0.8333, 0.6667, 0.536], ["N", 0.8333, 0.1667, 0.536], ["Ga", 0.0, 0.5, 0.4937], ["Ga", 0.1667, 0.8333, 0.4937], ["Ga", 0.0, 0.0, 0.4937], ["Ga", 0.1667, 0.3333, 0.4937], ["Ga", 0.3333, 0.6667, 0.4937], ["Ga", 0.3333, 0.1667, 0.4937], ["Ga", 0.5, 0.5, 0.4937], ["Ga", 0.6667, 0.8333, 0.4937], ["Ga", 0.5, 0.0, 0.4937], ["Ga", 0.6667, 0.3333, 0.4937], ["Ga", 0.8333, 0.6667, 0.4937], ["Ga", 0.8333, 0.1667, 0.4937], ["N", 0.1667, 0.6667, 0.4799], ["N", 0.3333, 1.0, 0.4799], ["N", 0.1667, 0.1667, 0.4799], ["N", 0.3333, 0.5, 0.4799], ["N", 0.5, 0.8333, 0.4799], ["N", 0.5, 0.3333, 0.4799], ["N", 0.6667, 0.6667, 0.4799], ["N", 0.8333, 1.0, 0.4799], ["N", 0.6667, 0.1667, 0.4799], ["N", 0.8333, 0.5, 0.4799], ["N", 0.0, 0.8333, 0.4799], ["N", 1.0, 0.3333, 0.4799], ["Ga", 0.1667, 0.6667, 0.4377], ["Ga", 0.3333, 1.0, 0.4377], ["Ga", 0.1667, 0.1667, 0.4377], ["Ga", 0.3333, 0.5, 0.4377], ["Ga", 0.5, 0.8333, 0.4377], ["Ga", 0.5, 0.3333, 0.4377], ["Ga", 0.6667, 0.6667, 0.4377], ["Ga", 0.8333, 1.0, 0.4377], ["Ga", 0.6667, 0.1667, 0.4377], ["Ga", 0.8333, 0.5, 0.4377], ["Ga", 0.0, 0.8333, 0.4377], ["Ga", 1.0, 0.3333, 0.4377], ["N", 0.0, 0.5, 0.4238], ["N", 0.1667, 0.8333, 0.4238], ["N", 0.0, 0.0, 0.4238], ["N", 0.1667, 0.3333, 0.4238], ["N", 0.3333, 0.6667, 0.4238], ["N", 0.3333, 0.1667, 0.4238], ["N", 0.5, 0.5, 0.4238], ["N", 0.6667, 0.8333, 0.4238], ["N", 0.5, 0.0, 0.4238], ["N", 0.6667, 0.3333, 0.4238], ["N", 0.8333, 0.6667, 0.4238], ["N", 0.8333, 0.1667, 0.4238], ["Ga", 0.0, 0.5, 0.3816], ["Ga", 0.1667, 0.8333, 0.3816], ["Ga", 0.0, 0.0, 0.3816], ["Ga", 0.1667, 0.3333, 0.3816], ["Ga", 0.3333, 0.6667, 0.3816], ["Ga", 0.3333, 0.1667, 0.3816], ["Ga", 0.5, 0.5, 0.3816], ["Ga", 0.6667, 0.8333, 0.3816], ["Ga", 0.5, 0.0, 0.3816], ["Ga", 0.6667, 0.3333, 0.3816], ["Ga", 0.8333, 0.6667, 0.3816], ["Ga", 0.8333, 0.1667, 0.3816], ["N", 0.1667, 0.6667, 0.3677], ["N", 0.3333, 1.0, 0.3677], ["N", 0.1667, 0.1667, 0.3677], ["N", 0.3333, 0.5, 0.3677], ["N", 0.5, 0.8333, 0.3677], ["N", 0.5, 0.3333, 0.3677], ["N", 0.6667, 0.6667, 0.3677], ["N", 0.8333, 1.0, 0.3677], ["N", 0.6667, 0.1667, 0.3677], ["N", 0.8333, 0.5, 0.3677], ["N", 0.0, 0.8333, 0.3677], ["N", 1.0, 0.3333, 0.3677], ["H", 0.3333, 1.0, 0.3457], ["H", 0.1667, 0.1667, 0.3457], ["H", 0.3333, 0.5, 0.3457], ["H", 0.5, 0.8333, 0.3457], ["H", 0.6667, 0.6667, 0.3457], ["H", 0.6667, 0.1667, 0.3457], ["H", 0.8333, 0.5, 0.3457], ["H", 0.0, 0.8333, 0.3457], ["H", 1.0, 0.3333, 0.3457], ["Ga", 0.9988, 0.5033, 0.0005], ["Ga", 0.1653, 0.8345, 0.0006], ["Ga", 0.9991, 0.9994, 0.0005], ["Ga", 0.1663, 0.3341, 0.0061], ["Ga", 0.3272, 0.6707, 0.9972], ["Ga", 0.3377, 0.1666, 0.9997], ["Ga", 0.4989, 0.497, 0.9983], ["Ga", 0.6673, 0.8345, 0.9988], ["Ga", 0.4987, 0.9956, 0.9981], ["Ga", 0.6654, 0.3319, 0.0016], ["Ga", 0.8323, 0.6675, 0.0012], ["Ga", 0.8331, 0.166, 0.0006], ["N", 0.1643, 0.6681, 0.0143], ["N", 0.3351, 0.9998, 0.0139], ["N", 0.1684, 0.1672, 0.0135], ["N", 0.3332, 0.5042, 0.0121], ["N", 0.498, 0.8287, 0.013], ["N", 0.4987, 0.3326, 0.0145], ["N", 0.6626, 0.6652, 0.013], ["N", 0.8346, 0.0, 0.0146], ["N", 0.6652, 0.1637, 0.0133], ["N", 0.8318, 0.4992, 0.0149], ["N", 0.9985, 0.8349, 0.0146], ["N", 1.0, 0.3359, 0.0141], ["Ga", 0.1668, 0.6672, 0.056], ["Ga", 0.3342, 0.9999, 0.0557], ["Ga", 0.1671, 0.1652, 0.0565], ["Ga", 0.3356, 0.5032, 0.0557], ["Ga", 0.4998, 0.8328, 0.0551], ["Ga", 0.4998, 0.3333, 0.0561], ["Ga", 0.666, 0.6668, 0.0554], ["Ga", 0.8331, 0.9993, 0.0562], ["Ga", 0.6656, 0.1655, 0.0557], ["Ga", 0.8331, 0.5001, 0.0564], ["Ga", 0.9999, 0.8333, 0.0563], ["Ga", 0.9985, 0.3338, 0.0567], ["N", 0.0, 0.5, 0.0699], ["N", 0.1667, 0.8333, 0.0699], ["N", 0.0, 0.0, 0.0699], ["N", 0.1667, 0.3333, 0.0699], ["N", 0.3333, 0.6667, 0.0699], ["N", 0.3333, 0.1667, 0.0699], ["N", 0.5, 0.5, 0.0699], ["N", 0.6667, 0.8333, 0.0699], ["N", 0.5, 0.0, 0.0699], ["N", 0.6667, 0.3333, 0.0699], ["N", 0.8333, 0.6667, 0.0699], ["N", 0.8333, 0.1667, 0.0699], ["Ga", 0.0, 0.5, 0.1122], ["Ga", 0.1667, 0.8333, 0.1122], ["Ga", 0.0, 0.0, 0.1122], ["Ga", 0.1667, 0.3333, 0.1122], ["Ga", 0.3333, 0.6667, 0.1122], ["Ga", 0.3333, 0.1667, 0.1122], ["Ga", 0.5, 0.5, 0.1122], ["Ga", 0.6667, 0.8333, 0.1122], ["Ga", 0.5, 0.0, 0.1122], ["Ga", 0.6667, 0.3333, 0.1122], ["Ga", 0.8333, 0.6667, 0.1122], ["Ga", 0.8333, 0.1667, 0.1122], ["N", 0.1667, 0.6667, 0.126], ["N", 0.3333, 1.0, 0.126], ["N", 0.1667, 0.1667, 0.126], ["N", 0.3333, 0.5, 0.126], ["N", 0.5, 0.8333, 0.126], ["N", 0.5, 0.3333, 0.126], ["N", 0.6667, 0.6667, 0.126], ["N", 0.8333, 1.0, 0.126], ["N", 0.6667, 0.1667, 0.126], ["N", 0.8333, 0.5, 0.126], ["N", 0.0, 0.8333, 0.126], ["N", 1.0, 0.3333, 0.126], ["Ga", 0.1667, 0.6667, 0.1683], ["Ga", 0.3333, 1.0, 0.1683], ["Ga", 0.1667, 0.1667, 0.1683], ["Ga", 0.3333, 0.5, 0.1683], ["Ga", 0.5, 0.8333, 0.1683], ["Ga", 0.5, 0.3333, 0.1683], ["Ga", 0.6667, 0.6667, 0.1683], ["Ga", 0.8333, 1.0, 0.1683], ["Ga", 0.6667, 0.1667, 0.1683], ["Ga", 0.8333, 0.5, 0.1683], ["Ga", 0.0, 0.8333, 0.1683], ["Ga", 1.0, 0.3333, 0.1683], ["N", 0.0, 0.5, 0.1821], ["N", 0.1667, 0.8333, 0.1821], ["N", 0.0, 0.0, 0.1821], ["N", 0.1667, 0.3333, 0.1821], ["N", 0.3333, 0.6667, 0.1821], ["N", 0.3333, 0.1667, 0.1821], ["N", 0.5, 0.5, 0.1821], ["N", 0.6667, 0.8333, 0.1821], ["N", 0.5, 0.0, 0.1821], ["N", 0.6667, 0.3333, 0.1821], ["N", 0.8333, 0.6667, 0.1821], ["N", 0.8333, 0.1667, 0.1821], ["Ga", 0.0, 0.5, 0.2243], ["Ga", 0.1667, 0.8333, 0.2243], ["Ga", 0.0, 0.0, 0.2243], ["Ga", 0.1667, 0.3333, 0.2243], ["Ga", 0.3333, 0.6667, 0.2243], ["Ga", 0.3333, 0.1667, 0.2243], ["Ga", 0.5, 0.5, 0.2243], ["Ga", 0.6667, 0.8333, 0.2243], ["Ga", 0.5, 0.0, 0.2243], ["Ga", 0.6667, 0.3333, 0.2243], ["Ga", 0.8333, 0.6667, 0.2243], ["Ga", 0.8333, 0.1667, 0.2243], ["N", 0.1667, 0.6667, 0.2382], ["N", 0.3333, 1.0, 0.2382], ["N", 0.1667, 0.1667, 0.2382], ["N", 0.3333, 0.5, 0.2382], ["N", 0.5, 0.8333, 0.2382], ["N", 0.5, 0.3333, 0.2382], ["N", 0.6667, 0.6667, 0.2382], ["N", 0.8333, 1.0, 0.2382], ["N", 0.6667, 0.1667, 0.2382], ["N", 0.8333, 0.5, 0.2382], ["N", 0.0, 0.8333, 0.2382], ["N", 1.0, 0.3333, 0.2382], ["H", 0.3333, 1.0, 0.2602], ["H", 0.1667, 0.1667, 0.2602], ["H", 0.3333, 0.5, 0.2602], ["H", 0.5, 0.8333, 0.2602], ["H", 0.6667, 0.6667, 0.2602], ["H", 0.6667, 0.1667, 0.2602], ["H", 0.8333, 0.5, 0.2602], ["H", 0.0, 0.8333, 0.2602], ["H", 1.0, 0.3333, 0.2602], ["Ti", 0.5575, 0.0196, 0.7162], ["O", 0.873, 0.4083, 0.7004], ["O", 0.6563, 0.9763, 0.6893], ["O", 0.9936, 0.5218, 0.646], ["O", 0.4546, 0.71, 0.9136], ["O", 0.163, 0.9361, 0.6908], ["Ti", 0.3335, 0.0038, 0.6651], ["Ti", 0.4227, 0.3327, 0.8737], ["Ti", 0.1917, 0.8543, 0.8777], ["O", 0.7249, 0.5835, 0.7537], ["O", 0.2399, 0.0048, 0.7415], ["O", 0.3599, 0.9714, 0.8611], ["O", 0.6626, 0.8309, 0.6458], ["O", 0.7474, 0.822, 0.7491], ["O", 0.7764, 0.9905, 0.7993], ["O", 0.1711, 0.5147, 0.9096], ["Ti", 0.8069, 0.7213, 0.7263], ["O", 0.4481, 0.7466, 0.8558], ["O", 0.3792, 0.8317, 0.6938], ["O", 0.6885, 0.0712, 0.851], ["O", 0.5152, 0.7236, 0.7949], ["O", 0.8308, 0.1283, 0.6445], ["O", 0.5395, 0.5312, 0.6454], ["O", 0.2842, 0.6775, 0.9587], ["O", 0.6203, 0.4075, 0.8029], ["O", 0.0685, 0.1589, 0.7968], ["O", 0.4787, 0.5084, 0.8411], ["O", 0.0308, 0.3242, 0.7493], ["Ti", 0.1308, 0.6164, 0.9319], ["O", 0.1732, 0.3123, 0.6451], ["O", 0.2252, 0.5058, 0.8504], ["Ti", 0.1546, 0.9224, 0.7768], ["O", 0.1526, 0.8518, 0.9616], ["Ti", 0.1612, 0.3064, 0.7697], ["O", 0.2979, 0.4305, 0.7943], ["Ti", 0.5167, 0.3442, 0.9387], ["Ti", 0.8019, 0.4576, 0.8808], ["O", 0.3476, 0.1383, 0.644], ["Ti", 0.8752, 0.3241, 0.7335], ["O", 0.3465, 0.6313, 0.7495], ["Ti", 0.1728, 0.0028, 0.9432], ["O", 0.6649, 0.3443, 0.9618], ["O", 0.946, 0.5766, 0.9112], ["Nb", 0.1284, 0.8026, 0.7215], ["O", 0.2118, 0.7966, 0.7673], ["Nb", 0.128, 0.0675, 0.8295], ["O", 0.7506, 0.7015, 0.8125], ["O", 0.6056, 0.3795, 0.8621], ["O", 0.864, 0.1647, 0.9621], ["Nb", 0.3211, 0.6358, 0.7112], ["O", 0.2545, 0.7952, 0.9127], ["O", 0.1517, 0.6489, 0.7167], ["Ti", 0.3516, 0.1863, 0.725], ["Nb", 0.4923, 0.9264, 0.8467], ["Ti", 0.7068, 0.8119, 0.7872], ["O", 0.8135, 0.6155, 0.8568], ["Ti", 0.1656, 0.2811, 0.6822], ["O", 0.9852, 0.1481, 0.6923], ["Ti", 0.8505, 0.0172, 0.9441], ["O", 0.4745, 0.4533, 0.9599], ["O", 0.2735, 0.2017, 0.8518], ["O", 0.4917, 0.9649, 0.9597], ["O", 0.7507, 0.2833, 0.899], ["O", 0.5017, 0.6864, 0.691], ["Ti", 0.3628, 0.5709, 0.8191], ["Ti", 0.853, 0.4967, 0.6682], ["Ti", 0.915, 0.153, 0.8171], ["O", 0.8291, 0.0516, 0.907], ["O", 0.0163, 0.0158, 0.9594], ["Ti", 0.0755, 0.5283, 0.832], ["O", 0.3005, 0.24, 0.6925], ["O", 0.8336, 0.8421, 0.6894], ["O", 0.5178, 0.2904, 0.7425], ["O", 0.9879, 0.3434, 0.8153], ["O", 0.0723, 0.8965, 0.8517], ["Ti", 0.9917, 0.8374, 0.6659], ["O", 0.9935, 0.6325, 0.8126], ["O", 0.4534, 0.9192, 0.8083], ["O", 0.4218, 0.2439, 0.9062], ["O", 0.9198, 0.446, 0.8575], ["O", 0.986, 0.5089, 0.961], ["O", 0.7143, 0.1565, 0.7317], ["O", 0.4825, 0.9085, 0.7485], ["O", 0.1553, 0.8539, 0.6438], ["Ti", 0.4314, 0.8478, 0.9287], ["O", 0.2226, 0.453, 0.6993], ["Ti", 0.377, 0.7846, 0.7768], ["O", 0.36, 0.6854, 0.6437], ["Ti", 0.3352, 0.5809, 0.887], ["O", 0.2588, 0.0621, 0.8016], ["O", 0.3782, 0.4494, 0.8934], ["Ti", 0.6427, 0.6608, 0.6708], ["O", 0.1398, 0.6966, 0.8602], ["O", 0.9727, 0.9743, 0.6458], ["O", 0.7047, 0.8683, 0.9601], ["O", 0.5415, 0.9788, 0.8996], ["O", 0.708, 0.3728, 0.6473], ["Ti", 0.9354, 0.7379, 0.8278], ["Ti", 0.6425, 0.5189, 0.8327], ["O", 0.687, 0.5801, 0.6991], ["Ti", 0.8352, 0.0187, 0.6717], ["O", 0.8343, 0.6588, 0.962], ["Ti", 0.7179, 0.1119, 0.8905], ["O", 0.8213, 0.3973, 0.7618], ["O", 0.4436, 0.0897, 0.7001], ["O", 0.846, 0.674, 0.6466], ["O", 0.2462, 0.246, 0.7472], ["O", 0.9778, 0.0931, 0.8462], ["O", 0.148, 0.9609, 0.907], ["O", 0.9918, 0.8004, 0.7465], ["O", 0.3377, 0.159, 0.9596], ["O", 0.4671, 0.9712, 0.6445], ["Ti", 0.6652, 0.4103, 0.765], ["O", 0.6746, 0.473, 0.9171], ["Ti", 0.494, 0.8264, 0.6633], ["Ti", 0.8215, 0.5165, 0.9428], ["O", 0.2469, 0.6387, 0.8054], ["O", 0.0015, 0.8937, 0.8007], ["O", 0.9573, 0.6982, 0.6973]]}, "definitions": "The barrier for holes is the channel's valence edge less the insulator's, and that for electrons is the insulator's conduction edge less the channel's. By our own rule, the glass's valence edge passes over one filled level for every 20 anions, which in oxides usually puts it 0.2 to 0.7 eV under the highest, and with nitrogen can put it further. Its conduction edge passes over up to as many empty levels that are spread over fewer than ten atoms.", "run_times": ["r²SCAN and HSE06 on the channel's crystal (4 atoms): 11 s on 16 vCPUs (Intel Xeon).", "melt, quench and vibrations of the glass with PET-MAD, 6 runs (107 atoms): 1,034 to 2,140 s each on 4 vCPUs (AMD EPYC, Intel Xeon).", "r²SCAN relaxation of the glass in the DFT code, 6 runs (107 atoms): 153 to 2,472 s each on 16 vCPUs (AMD EPYC, Intel Xeon).", "levels of the glass in the DFT code, once with HSE06 and twice with dielectric-dependent PBE0, 6 runs (107 atoms): 268 to 558 s each on 16 vCPUs (AMD EPYC, Intel Xeon).", "melt and quench of the insulator on the channel with PET-MAD, 10 runs (287 atoms): 1,084 to 1,875 s each on 16 vCPUs (AMD EPYC).", "r²SCAN relaxation of the stack in the DFT code, 10 runs (377 atoms): 315 to 702 s each on 16 vCPUs (AMD EPYC, Intel Xeon)."]}